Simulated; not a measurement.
{"formula": "Pd3RhSe8", "space_group": "R-3m", "property": "Bader charges", "method": {"name": "r²SCAN+rVV10, with Bader's analysis of the density", "program": "our DFT code", "known_error": "In our tests on over 100 crystals, our DFT code's and VASP's mean charges of an element differed by 0.01 e in the median, and by about 0.3 e at most, in perchlorates, where our DFT code's match a calculation with all the electrons."}, "notes": ["A Bader charge is not an oxidation state: in a salt it's usually smaller, and in an alloy it also counts how the atoms share the space.", "Our own script averages the atoms' charges, and gives any maximum of the density on a bond between two like atoms of a non-metal or metalloid to those atoms.", "Electrons between the atoms, as in an electride, count as an atom's unless the density has a maximum there."], "values": {"mean_charges_e": {"Pd": 0.3, "Rh": 0.34, "Se": -0.16}, "mean_basin_volumes_Å3": {"Pd": 15.3, "Rh": 15.1, "Se": 24.6}}, "structure": {"cell": {"a": 7.362, "c": 16.472}, "sites": [["Pd", "9d", 0.5, 0, 0.5], ["Rh", "3b", 0, 0, 0.5], ["Se", "6c", 0, 0, 0.2464], ["Se", "18h", 0.1647, 0.8353, 0.5797]], "relaxed_in": "r²SCAN+rVV10", "starting_structure": "a calculated one from the Alexandria database"}, "ground_state": {"method": "r²SCAN+rVV10", "program": "our DFT code", "energy_above_hull_meV_per_atom": 53, "magnetic_order": "none"}, "run_times": {"this_property": ["Our DFT code, r²SCAN+rVV10 single point with Bader charges (12 atoms, 7×7×7 k-mesh): 16 s on 16 vCPUs (Intel Xeon)."]}}